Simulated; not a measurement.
{"formula": "C22H8F8", "space_group": "P-1", "property": "relaxed structure and formation energy", "method": {"name": "r²SCAN+rVV10", "program": "dft", "known_error": "On molecular and organic crystals with hydrogen in our tests, none with a Hubbard U, it put 14 formation energies 0.1 eV per atom below their measured enthalpies, and made volumes 5% too small, on average. Its competing phases and elements may have used any of our builds. Put on one zero, their energies agreed within 0.13 meV per atom in nine of ten, but about one magnetic run in fifty ended in another state."}, "notes": ["The hull is built from a list of measured and predicted phases of these elements, in the same method. Most of those were relaxed by a learned potential and then loosely by DFT, which in a few left the potential's cell as it was.", "The formation energy leaves out zero-point energy, which matters with so much hydrogen.", "The cohesive energy is relative to free atoms, and not to free molecules.", "An organic compound can lie far above the hull and still keep, since its bonds change only over high barriers.", "The groups are judged by their atoms' distances, and leave out bonds to metals.", "A label such as C1 counts that element's sites, in the structure's order.", "The formation energy is relative to graphite, H₂ molecules and F₂ molecules.", "Our list of phases has no other structure of this formula, so none was compared.", "In a crystal of molecules, the gap in r²SCAN+rVV10 was typically 35 to 45% narrower than by G₀W₀ in our tests."], "structure": {"cell": {"a": 6.261, "b": 7.009, "c": 9.538, "alpha": 75.57, "beta": 72.26, "gamma": 86.93}, "sites": [["C", "2i", 0.03, 0.365, 0.2498], ["C", "2i", 0.0318, 0.4403, 0.1023], ["C", "2i", 0.0675, 0.8798, 0.1781], ["C", "2i", 0.0941, 0.9537, 0.022], ["C", "2i", 0.1316, 0.1075, 0.714], ["C", "2i", 0.1643, 0.4886, 0.937], ["C", "2i", 0.1804, 0.6365, 0.6391], ["C", "2i", 0.2952, 0.9411, 0.907], ["C", "2i", 0.3153, 0.0182, 0.7566], ["C", "2i", 0.3719, 0.5681, 0.678], ["C", "2i", 0.3688, 0.4917, 0.8305], ["H", "2i", 0.177, 0.3075, 0.2821], ["H", "2i", 0.1927, 0.695, 0.5204], ["H", "2i", 0.5201, 0.4409, 0.8586], ["H", "2i", 0.5299, 0.5762, 0.5888], ["F", "2i", 0.1514, 0.1753, 0.5672], ["F", "2i", 0.238, 0.7967, 0.226], ["F", "2i", 0.4729, 0.8512, 0.9413], ["F", "2i", 0.4935, 0.9927, 0.3501]], "relaxed_in": "r²SCAN+rVV10", "before_relaxation": {"source": "a measured one from the Crystallography Open Database", "space_group": "P-1", "cell": {"a": 6.446, "b": 7.142, "c": 9.751, "alpha": 74.46, "beta": 71.53, "gamma": 85.97}, "sites": [["C", "2i", 0.0332, 0.358, 0.2436], ["C", "2i", 0.0325, 0.4365, 0.1006], ["C", "2i", 0.0608, 0.8774, 0.1767], ["C", "2i", 0.0908, 0.9527, 0.0231], ["C", "2i", 0.1355, 0.1111, 0.7176], ["C", "2i", 0.1595, 0.4895, 0.9356], ["C", "2i", 0.1712, 0.6459, 0.6431], ["C", "2i", 0.2899, 0.9419, 0.9086], ["C", "2i", 0.3129, 0.0204, 0.7616], ["C", "2i", 0.3581, 0.5752, 0.6783], ["C", "2i", 0.3589, 0.4937, 0.8272], ["H", "2i", 0.155, 0.314, 0.273], ["H", "2i", 0.164, 0.699, 0.536], ["H", "2i", 0.487, 0.45, 0.848], ["H", "2i", 0.497, 0.581, 0.595], ["F", "2i", 0.1592, 0.1823, 0.5717], ["F", "2i", 0.227, 0.7925, 0.2256], ["F", "2i", 0.4631, 0.851, 0.9451], ["F", "2i", 0.4969, 0.989, 0.3441]]}}, "values": {"formation_energy_eV_per_atom": -0.319, "energy_above_hull_meV_per_atom": 388, "cohesive_energy_eV_per_atom": 5.46, "band_gap_eV": 2.74, "gap_is_direct": true, "least_direct_gap_eV": 2.74, "density_g_per_cm3": 1.83, "volume_Å3_per_atom": 10.16, "magnetic_order": "none", "covalent_groups_of_non_metals_per_formula_unit": {"C12H8": 1, "C10F8": 1}, "dimensions_of_bonding": 0, "is_polar": false, "nearest_neighbours_Å": {"C–H": 1.08, "C–F": 1.33, "C–C": 1.37}, "neighbours": {"C1, C7, C10 and C11": "1 H at 1.08 Å and 2 C at 1.37 to 1.42 Å (C–C–C 116 to 122°)", "C2, C4 and C6": "3 C at 1.37 to 1.50 Å", "C3, C5, C8 and C9": "1 F at 1.33 to 1.34 Å and 2 C at 1.37 to 1.41 Å", "H1, H2, H3 and H4": "1 C at 1.08 Å", "F1, F2, F3 and F4": "1 C at 1.33 to 1.34 Å"}, "lowest_mixture_of_other_formulas": [{"formula": "C", "share_of_atoms": 0.579}, {"formula": "HF", "space_group": "Cmc2_1", "share_of_atoms": 0.421, "formation_energy_eV_per_atom": -1.678, "structure_is_from": "our own calculations"}], "energy_above_that_mixture_meV_per_atom": 388}, "measured": ["Measured at 120 K: a = 6.446 Å, b = 7.142 Å, c = 9.751 Å, α = 74.46°, β = 71.53° and γ = 85.97° (Collings et al., CrystEngComm, 2004; COD 7204821). The relaxed volume is 5.9% smaller. In the measured cell, the relaxed fractional coordinates put every atom but H within 0.10 Å of its measured place, and every H within 0.27 Å. A measured place of H is often rough, above all where it was found with X-rays, which hardly see H and put it too near the atom that it is bonded to.", "Measured: volume 10.79 Å³/atom (120 K, diffraction)."], "notes_on_the_results": {"notes": ["DFT reaches this structure both by itself and after a learned potential has taken the relaxation's first steps. No distortion of lower symmetry was looked for, except any that an order of spins or orbitals brings, so the crystal may be unstable against one.", "Its volume ends 6% smaller than in the measured structure from which it began. The calculation leaves out thermal and zero-point expansion.", "The strongest bonds, judged by their lengths, form separate C₁₂H₈ and C₁₀F₈ groups, and the shortest contact between those is H–F at 2.32 Å. Between atoms other than H it is F–F at 2.68 Å.", "No moments survive from a start with parallel spins.", "The band gap is direct, at the zone-boundary point k = (0.5, 0, 0). The valence bands are as high at a point near k = (0.03, 0.28, −0.39), to within 0.01 eV. Here k is in the reciprocal axes of the conventional cell."]}, "run_times": {"relaxation_and_ground_state": ["The learned potential PET-MAD, first guess at the structure, which DFT may not use (38 atoms): 27 s on 4 vCPUs (AMD EPYC).", "r²SCAN+rVV10 single point, 2 runs (38 atoms, 30 k-points, spin-polarised): 8 to 12 s each on 16 vCPUs (AMD EPYC).", "r²SCAN+rVV10 relaxation, 5 runs (38 atoms): from 11 s (30 k-points, 2 steps) to 24 s (30 k-points, 15 steps) on 16 vCPUs (AMD EPYC), summing to 79 s.", "r²SCAN+rVV10 single point with band energies, 2 runs (38 atoms, 30 k-points): 11 s (bands at 37 k-points) and 28 s (bands at 106 k-points) on 16 vCPUs.", "Together these used 39 vCPU-minutes."]}}